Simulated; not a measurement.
{"formula": "ZnInRhO4", "space_group": "Imma", "property": "quasiparticle band gap", "method": {"name": "G₀W₀ from r²SCAN with the DFT code's correction for the incomplete basis and the self-energy's off-diagonal terms, without phonons or spin–orbit coupling, but for the values that name the coupling", "program": "The DFT code, with the basis correction and the off-diagonal terms from", "known_error": "In our tests on 13 compounds of Ru, Pd, Os, Ir or Pt, G₀W₀ from r²SCAN with the basis correction and the self-energy's diagonal alone missed 8 measured band gaps by 0.1 eV on average (by 13% in the median) and by 0.3 at worst, and was too wide in 5 and too narrow in 3. It lay from 0.12 eV below to 0.54 eV above the 5 measured optical gaps, which excitons can lower, and differed from them by 10% in the median. Spin–orbit coupling was included in those tests. No compound of Rh was in those tests. No compound in those tests contains O, or has a measured gap over 2 eV, so the error may be larger here. This record also has the off-diagonal terms, which usually narrow the gaps of Zn's oxides. With them, we have no test against measurement on like compounds."}, "notes": ["For the gap with spin–orbit coupling, each band edge is moved as the coupling moves it in r²SCAN.", "Excitons absorb light below this gap: by some tens of meV in a covalent semiconductor, by up to several tenths of an eV in an oxide, and by 1 to 4 eV where molecular ions or separate groups, such as NO₂⁻ or VO₄³⁻, hold them.", "Coordinates of k are in the reciprocal axes of the conventional cell."], "values": {"band_gap_eV": 2.49, "gap_type": "direct", "valence_top_at": "zone-boundary point k = (0, 0, 1)", "conduction_bottom_at": "zone-boundary point k = (0, 0, 1)", "least_direct_gap_eV": 2.49, "numerical_error_eV": 0.25, "quasiparticle_weight_at_valence_top": 0.74, "quasiparticle_weight_at_conduction_bottom": 0.78, "gap_between_the_same_states_in_r²SCAN_eV": 1.11, "gap_between_the_same_states_with_bare_exchange_eV": 11.4, "band_gap_with_spin_orbit_eV": 2.51, "least_direct_gap_with_spin_orbit_eV": 2.51}, "structure": {"cell": {"a": 6.138, "b": 6.215, "c": 8.686}, "sites": [["Zn", "4e", 0, 0.25, 0.6192], ["In", "4a", 0, 0, 0], ["Rh", "4c", 0.25, 0.25, 0.25], ["O", "8h", 0, 0.0243, 0.2501], ["O", "8i", 0.2402, 0.25, 0.0122]], "relaxed_in": "r²SCAN", "starting_structure": "a calculated one from the Alexandria database"}, "ground_state": {"method": "r²SCAN", "program": "dft", "energy_above_hull_meV_per_atom": 30, "band_gap_eV": 1.11, "magnetic_order": "none"}, "notes_on_the_results": {"notes": ["On 64 k-points, with the screening and the empty bands cut off at 100 eV, G₀W₀'s gap is an unconverged 2.15 eV between the two states that form the edges with the basis correction, but before the bands mix. Extrapolating the mesh, from 27 and 64 points, changes that by 0.00 eV. The DFT code's own correction for the incomplete basis, taken from two further runs on that finer mesh, one without it and one with it and with the program's own choice of bands and screening cutoff, changes it by +0.35 eV. The self-energy's off-diagonal terms, which let the bands mix, are from one more run on that mesh, and change the gap by 0.00 eV. The numerical error is about ±0.25 eV, mostly from the basis. The basis's share of that error isn't measured for this crystal, but is taken as 40% of the correction, and at least 0.25 eV. That of the mixing isn't estimated, and is left out.", "G₀W₀ more than doubles r²SCAN's gap, so it depends more than usual on that start. In our tests on 14 such crystals (with an extrapolated basis), a start from HSE06 gave 0.1 to 1.3 eV more, with a median of 0.45.", "Where r²SCAN mixes Zn's filled 3d levels into the valence top, the off-diagonal terms can undo part of that and raise the top, though no second code has checked by how much.", "The weights Z, the gaps between the same states and any remark on the bands' order are for the states before they mix.", "The compact d levels of Rh and Zn converge very slowly with the basis in GW, so where they form a band edge, the gap rests on the DFT code's correction for that basis, and may be off by a few tenths of an eV. Its accuracy isn't established for Rh and Zn, where the error may be larger.", "Spin–orbit coupling changes r²SCAN's gap by under 0.02 eV.", "The quasiparticle equation is linearised, but for the off-diagonal terms' effect, which is the difference between its roots with and without them. The weights Z are from the runs without the basis correction.", "The DFT code gives the quasiparticle levels and their correction for the basis, and our own scripts extrapolate them in k-points and interpolate them onto a denser mesh of k-points."]}, "run_times": {"this_property": ["G₀W₀@r²SCAN quasiparticle energies with their ground state (14 atoms, 3×3×3 k-mesh, 442 bands, 100 eV screening cutoff): 25 s on 4 vCPUs (Intel Xeon).", "G₀W₀@r²SCAN quasiparticle energies with their ground state (14 atoms, 4×4×4 k-mesh, 442 bands, 100 eV screening cutoff): 21 s on 16 vCPUs (Intel Xeon).", "r²SCAN single point with band energies (14 atoms, 4×4×4 k-mesh, bands at 19 k-points): 9 s on 4 vCPUs (AMD EPYC).", "G₀W₀@r²SCAN quasiparticle energies without the basis correction, with their ground state (14 atoms, 4×4×4 k-mesh, 442 bands, 100 eV screening cutoff): 2.6 min on 4 vCPUs (Intel Xeon).", "G₀W₀@r²SCAN quasiparticle energies with the basis correction, with their ground state (14 atoms, 4×4×4 k-mesh, 302 bands, 100 eV screening cutoff): 2.5 min on 4 vCPUs (Intel Xeon).", "G₀W₀@r²SCAN quasiparticle energies with the basis correction and off-diagonal terms, with their ground state (14 atoms, 4×4×4 k-mesh, 302 bands, 100 eV screening cutoff): 1.7 min on 4 vCPUs (Intel Xeon).", "r²SCAN+SOC single point with band energies (14 atoms, 4×4×4 k-mesh, with a search for the band edges over many further k-points): 15 s on 16 vCPUs (Intel Xeon).", "Together these used 39 vCPU-minutes."]}}